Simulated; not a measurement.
{"formula": "Rb3Nb2AsSe11", "space_group": "Cc", "property": "electric field gradients and quadrupole couplings", "method": {"name": "r²SCAN+rVV10", "program": "dft", "known_error": "In our tests on 74 crystals, 83 quadrupole couplings of various elements lay typically 10% from the measured ones, and within 25% four times in five, though small ones can be far off."}, "notes": ["The gradients are for atoms at rest. Vzz is the tensor's principal value of largest size. A coupling is the size of eQVzz/h, for the isotope's tabulated quadrupole moment Q (Stone, IAEA, INDC(NDS)-0833, 2021). A site's number counts its element's sites in the structure's order.", "The remaining notes are on the crystal's structure and ground state.", "The gap in r²SCAN+rVV10 is typically 20 to 30% too narrow, by our tests."], "structure": {"cell": {"a": 15.099, "b": 13.216, "c": 10.045, "beta": 99.97}, "sites": [["Rb", "4a", 0, 0.0676, 0], ["Rb", "4a", 0.1114, 0.4211, 0.7562], ["Rb", "4a", 0.2482, 0.0783, 0.6703], ["Nb", "4a", 0.1993, 0.2283, 0.2735], ["Nb", "4a", 0.3822, 0.2957, 0.0871], ["As", "4a", 0.4641, 0.1577, 0.8219], ["Se", "4a", 0.0334, 0.168, 0.6738], ["Se", "4a", 0.0882, 0.3101, 0.0775], ["Se", "4a", 0.1176, 0.343, 0.4311], ["Se", "4a", 0.1298, 0.0792, 0.3315], ["Se", "4a", 0.2028, 0.2056, 0.0145], ["Se", "4a", 0.296, 0.4635, 0.0263], ["Se", "4a", 0.3052, 0.4059, 0.2493], ["Se", "4a", 0.3307, 0.2514, 0.4792], ["Se", "4a", 0.3679, 0.1613, 0.2927], ["Se", "4a", 0.3948, 0.3198, 0.8294], ["Se", "4a", 0.3943, 0.1, 0.0102]], "relaxed_in": "r²SCAN+rVV10", "starting_structure": "a measured one from the Crystallography Open Database"}, "values": {"sites": {"Rb1": {"Vzz_1e21_V_per_m2": 1.29, "asymmetry": 0.29, "isotope": "87Rb", "quadrupole_coupling_size_MHz": 4.15, "highest_NQR_line_MHz": 2.1}, "Rb2": {"Vzz_1e21_V_per_m2": -3.9, "asymmetry": 0.67, "isotope": "87Rb", "quadrupole_coupling_size_MHz": 12.6, "highest_NQR_line_MHz": 6.75}, "Rb3": {"Vzz_1e21_V_per_m2": -3.76, "asymmetry": 0.62, "isotope": "87Rb", "quadrupole_coupling_size_MHz": 12.2, "highest_NQR_line_MHz": 6.45}, "Nb1": {"Vzz_1e21_V_per_m2": -2.33, "asymmetry": 0.28, "isotope": "93Nb", "quadrupole_coupling_size_MHz": 18.0, "highest_NQR_line_MHz": 2.98}, "Nb2": {"Vzz_1e21_V_per_m2": 4.07, "asymmetry": 0.49, "isotope": "93Nb", "quadrupole_coupling_size_MHz": 31.5, "highest_NQR_line_MHz": 5.15}, "As": {"Vzz_1e21_V_per_m2": -17.2, "asymmetry": 0.57, "Vzz_axis": "at 58° to its shortest bond (to Se)", "isotope": "75As", "quadrupole_coupling_size_MHz": 129, "highest_NQR_line_MHz": 68.1}, "Se1": {"Vzz_1e21_V_per_m2": -8.36, "asymmetry": 0.54}, "Se2": {"Vzz_1e21_V_per_m2": 48.3, "asymmetry": 0.55}, "Se3": {"Vzz_1e21_V_per_m2": 36.5, "asymmetry": 0.71}, "Se4": {"Vzz_1e21_V_per_m2": -8.83, "asymmetry": 0.35}, "Se5": {"Vzz_1e21_V_per_m2": 47.5, "asymmetry": 0.4}, "Se6": {"Vzz_1e21_V_per_m2": 44.8, "asymmetry": 0.72}, "Se7": {"Vzz_1e21_V_per_m2": 43.8, "asymmetry": 0.51}, "Se8": {"Vzz_1e21_V_per_m2": 47.6, "asymmetry": 0.62}, "Se9": {"Vzz_1e21_V_per_m2": 42.7, "asymmetry": 0.26}, "Se10": {"Vzz_1e21_V_per_m2": 35.8, "asymmetry": 0.52}, "Se11": {"Vzz_1e21_V_per_m2": 32.5, "asymmetry": 0.65}}}, "ground_state": {"method": "r²SCAN+rVV10", "program": "dft", "energy_above_hull_meV_per_atom": 0, "magnetic_order": "none"}, "notes_on_the_results": {"notes": ["By Löwdin's projections, As's p orbital along the axis of Vzz holds 1.19 electrons, and the two across it 0.88 each on average. These counts move charge from anions to cations, so they compare only between sites with like neighbours, and to about 0.03 electron. In our tests such counts followed large changes of a gradient, but not always those of about 10%."]}, "run_times": {"this_property": ["r²SCAN+rVV10 single point with electric field gradients (34 atoms, 45 k-points): 68 s on 16 vCPUs (AMD EPYC).", "r²SCAN+rVV10 single point (34 atoms, 45 k-points): 86 s on 16 vCPUs (AMD EPYC).", "Together these used 41 vCPU-minutes."]}}